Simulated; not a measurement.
{"formula": "ScAu4", "space_group": "I4/m", "property": "orbital make-up of the electronic states", "method": {"name": "r²SCAN, with Löwdin's projections of the states", "program": "our DFT code", "known_error": "In our tests on 61 crystals, our DFT code and VASP agreed within 0.05 eV on a centre and 1 point on a share nine times in ten, but another choice of orbitals often changes a share by 10 to 60% of itself, and typically moves a centre by 0.1 eV, or by 0.3 for an early metal's d and 0.7 for a metal's p."}, "notes": ["Our DFT code projects the states on free atoms' orbitals, made orthogonal by Löwdin's method, and our own script averages over energy, so counts and shares are approximate.", "A shell's centre is the mean energy of the middle 80% of its filled states, over all its element's atoms, and its marks are the means around their 10% and 90% points. Its count includes its share of the bonds, so a formally empty shell has one too.", "Energies are from the Fermi level, and states are counted down to −12 eV, or −17 for Sc 3d. A shell may have gaps between its marks, so its centre is a mean and needn't be a level. Weight in a distant band can pull a mark far out, and the centre too.", "Densities of states are of both spins, and are converged to about 5%, except beside narrow peaks and in dips. Those at the Fermi level are averaged over about 0.1 eV, so beside a steep edge they take in its tail.", "The d shell of Sc is wide enough to take in part of the neighbours' states, so its weight in the filled states and at the Fermi level can be too high.", "These states are calculated without spin–orbit coupling, which would split Au 5d."], "caution": "Some of these results are doubtful; see the notes after them.", "structure": {"cell": {"a": 6.61, "c": 4.053}, "sites": [["Sc", "2a", 0, 0, 0], ["Au", "8h", 0.2031, 0.3977, 0]], "relaxed_in": "r²SCAN", "starting_structure": "a calculated one from the Materials Project"}, "values": {"filled_shells": {"Sc 3d": {"electrons_per_atom": 1.9, "centre_eV": -2.82, "lower_mark_eV": -6.4, "upper_mark_eV": -0.3}, "Au 5d": {"electrons_per_atom": 9.7, "centre_eV": -4.72, "lower_mark_eV": -6.5, "upper_mark_eV": -2.9}}, "states_at_the_fermi_level_per_eV_per_atom": 0.29, "mean_states_per_eV_per_atom_in_ranges_from_the_fermi_level": {"−1.5 to 0 eV": 0.33, "−0.3 to 0 eV": 0.31, "0 to 0.3 eV": 0.23, "0 to 1.5 eV": 0.37}, "shares_at_the_fermi_level_percent": {"Sc 3d": 43, "Au 5d": 13, "the rest": 43}, "states_at_the_fermi_level_per_eV_per_atom_of_its_element": {"Sc 3d": 0.62, "Au 5d": 0.048}}, "ground_state": {"method": "r²SCAN", "program": "our DFT code", "energy_above_hull_meV_per_atom": 0, "magnetic_order": "none"}, "notes_on_the_results": {"notes": ["Within 1.5 eV of the Fermi level the density of states, per eV and atom and averaged over about 0.1 eV, is highest (0.94) at +1.40 eV. Within 1.5 eV of the Fermi level it is lowest (0.17) at +0.65 eV.", "The rest of the states lies in shells that aren't named, such as most elements' outer s, or in no orbital, as between the atoms. At the Fermi level it is so large that the named shells are a poor description. Most metals' empty p shells aren't projected on, so their neighbours' counts and shares take in part of that weight."]}, "run_times": {"this_property": ["Our DFT code, r²SCAN single point with density of states (5 atoms, 10×10×10 k-mesh, 19×19×19 k-mesh for the density of states): 13 s on 16 vCPUs (AMD EPYC)."]}}